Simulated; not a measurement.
{"formula": "CaCrO2Br", "space_group": "C2/m", "property": "relaxed structure and formation energy", "method": {"name": "r²SCAN+U (U = 1 eV on Cr)", "program": "dft", "known_error": "On oxides and halides with a U in our tests, it missed measured formation enthalpies by 0.03 eV per atom and volumes by 1% on average. Its competing phases and elements may have used any of our builds. Put on one zero, their energies agreed within 0.13 meV per atom in nine of ten, but about one magnetic run in fifty ended in another state."}, "notes": ["The hull is built from a list of measured and predicted phases of these elements, in the same method. Most of those were relaxed by a learned potential and then loosely by DFT, which in a few left the potential's cell as it was.", "The energies of the metals with a U, and of O₂, F₂ and Cl₂, each have a shift that is fitted to measured formation enthalpies.", "A label such as O1 counts that element's sites, in the structure's order.", "Our list of phases has no other structure of this formula, so none was compared.", "In our tests on oxides, the gap in r²SCAN with a U missed measured ones by 0.5 eV on average, and was about as often too wide as too narrow.", "r²SCAN+U can choose the wrong magnetic order, or give one to a crystal that really has none."], "values": {"formation_energy_eV_per_atom": -2.497, "energy_above_hull_meV_per_atom": 93, "band_gap_eV": 2.56, "gap_is_direct": true, "least_direct_gap_eV": 2.56, "density_g_per_cm3": 4.02, "volume_Å3_per_atom": 16.85, "magnetic_order": "antiferromagnetic", "kind_of_order_is_decided_in_this_method": true, "net_moment_μB_per_formula_unit": 0.0, "dimensions_of_bonding": 3, "is_polar": false, "nearest_neighbours_Å": {"Cr–O": 1.89, "Ca–O": 2.26, "Ca–Br": 2.95}, "neighbours": {"Ca": "3 O (2 at 2.26 and 1 at 2.40 Å), 4 Br (1 at 2.95, 2 at 3.03 and 1 at 3.15 Å) and 2 Cr at 3.14 Å", "Cr": "5 O at 1.89 to 2.00 Å, 3 Cr (1 at 2.88 and 2 at 2.92 Å) and 1 Br at 3.10 Å [CrO₅Br octahedron, uneven bonds, angles 74 to 111°]", "O1": "3 Cr (1 at 1.98 and 2 at 2.00 Å) and 1 Ca at 2.40 Å", "O2": "2 Cr at 1.89 and 1.99 Å (96° apart) and 2 Ca at 2.26 Å", "Br": "4 Ca (1 at 2.95, 2 at 3.03 and 1 at 3.15 Å) and 1 Cr at 3.10 Å"}, "shortest_distances_of_other_pairs_Å": {"Ca–Ca": 3.94}, "lowest_mixture_of_other_formulas": [{"formula": "CaCr2O4", "space_group": "Pnma", "share_of_atoms": 0.7, "formation_energy_eV_per_atom": -2.708, "structure_is_from": "the Materials Project"}, {"formula": "CaBr2", "space_group": "R-3m", "share_of_atoms": 0.3, "formation_energy_eV_per_atom": -2.313, "structure_is_from": "Alexandria"}], "energy_above_that_mixture_meV_per_atom": 93}, "structure": {"cell": {"a": 9.941, "b": 3.939, "c": 8.974, "beta": 106.42}, "sites": [["Ca", "4i", 0.087, 0, 0.2679], ["Cr", "4i", 0.3508, 0, 0.9777], ["O", "4i", 0.1799, 0, 0.0486], ["O", "4i", 0.4864, 0, 0.8517], ["Br", "4i", 0.1723, 0, 0.6337]], "relaxed_in": "r²SCAN+U (U = 1 eV on Cr)", "before_relaxation": {"source": "a guess, made by putting other elements into a structure that a learned potential had relaxed, and scaling its cell", "space_group": "C2/m", "cell": {"a": 10.069, "b": 3.796, "c": 8.961, "beta": 103.1}, "sites": [["Ca", "4i", 0.1049, 0, 0.2798], ["Cr", "4i", 0.3618, 0, 1], ["O", "4i", 0.1856, 0, 0.0548], ["O", "4i", 0.4767, 0, 0.8462], ["Br", "4i", 0.1629, 0, 0.6241]]}}, "notes_on_the_results": {"notes": ["DFT reaches this structure both by itself and after a learned potential has taken the relaxation's first steps. No distortion of lower symmetry was looked for, except any that an order of spins or orbitals brings, so the crystal may be unstable against one.", "Through its 3 O and 4 Br, Ca shares faces with 2 Cr, edges with 5 Ca, and corners with 4 Ca and 5 Cr. Through its 5 O and 1 Br, Cr shares faces with 2 Ca, edges with 3 Cr, and corners with 5 Ca and 2 Cr (Cr–O–Cr 161°).", "The formation energy is relative to fcc Ca, Cr's fitted energy, O₂'s fitted energy and solid Br₂.", "The CaBr₂ in the mixture lies 8 meV per atom below a measured form, which is in space group Pnnm (COD 4031227).", "Occupations of the d shells' natural orbitals, out of 1 for each spin, with U = 1 eV on Cr: Cr, majority 0.98 × 3, 0.31, 0.30 and minority 0.24, 0.22, 0.11 × 2, 0.10.", "The band gap is direct, at a point near k = (0, 0.49, 0). Here k is in the reciprocal axes of the conventional cell."]}, "run_times": {"relaxation_and_ground_state": ["The learned potential PET-OMat, first guess at the structure, which DFT may not use (10 atoms): 8 s on 4 vCPUs (Intel Xeon).", "r²SCAN+U single point, 15 runs: from 6 s (10 atoms, 36 k-points, light settings) to 25 s (20 atoms, 25 k-points, spin-polarised, light settings) on 4 vCPUs (Intel Xeon), summing to 3.8 min.", "r²SCAN+U single point, 2 runs (10 atoms, 240 k-points, spin-polarised): 8 to 22 s each on 16 vCPUs.", "r²SCAN+U relaxation, 3 runs (10 atoms, spin-polarised): from 7 s (60 k-points, 6 steps) to 21 s (48 k-points, 7 steps) on 16 vCPUs, summing to 39 s.", "r²SCAN+U single point with band energies, 2 runs (10 atoms, 240 k-points, spin-polarised): 8 s (bands at 29 k-points) and 12 s (bands at 112 k-points) on 16 vCPUs (AMD EPYC).", "Together these used 40 vCPU-minutes."]}}